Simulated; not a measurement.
{"formula": "AgVO3", "space_group": "R-3", "property": "phonon spectrum", "method": {"name": "harmonic phonons by finite displacements in r²SCAN", "program": "The DFT code for the forces and phonopy 4.13 for the interpolation, with our own scripts for the force constants and sums", "known_error": "In our tests of r²SCAN on insulators without moments, the highest optical frequency at Γ, without any longitudinal shift, was typically 1.3% from the measured one (91 crystals) and the entropy at 298 K 1.2% (62), with nine in ten within about 6 and 4%, but one soft polar mode was 30% too low."}, "notes": ["The force constants are from frozen waves at 4 distinct wavevectors, on a superlattice that is at least 10 Å across.", "The LO–TO splitting is from Born charges and ε∞ found by perturbation theory with r²SCAN.", "The optical frequencies at Γ are without the shift of the longitudinal modes.", "The sums over the modes are given whether or not the crystal survives to each temperature, and leave out anharmonicity and thermal expansion.", "An instability between the calculated wavevectors could be missed, as could a weak one to a uniform strain.", "The Debye temperature is that of a Debye spectrum with the same mean frequency, and can lie far from the usual one, which rests on the sound waves.", "The dispersion's lines are in the reciprocal axes of the conventional cell, and run from Γ up to the wave that doubles the primitive cell. A point with * is interpolated, which is least sure for the lowest branches, and can make a real mode imaginary. At ζ = 0 the longitudinal modes have their shift for that direction.", "Wavevectors q are in the reciprocal axes of the conventional cell.", "The remaining notes are on the crystal's structure and ground state.", "r²SCAN puts Cu's and Ag's filled d levels too high, so such a compound's gap is typically 0.8 to 1.5 eV too narrow, and can close."], "structure": {"cell": {"a": 5.025, "c": 16.282}, "sites": [["Ag", "6c", 0, 0, 0.1456], ["V", "6c", 0, 0, 0.3526], ["O", "18f", 0.003, 0.3889, 0.9342]], "relaxed_in": "r²SCAN", "starting_structure": "a calculated one from the Open Quantum Materials Database"}, "values": {"has_imaginary_modes": false, "highest_frequency_cm-1": 809, "optical_frequencies_at_gamma_cm-1": [96, 102, 102, 105, 105, 158, 198, 198, 218, 218, 264, 282, 284, 299, 299, 385, 385, 456, 487, 487, 524, 590, 590, 706, 706, 738, 798], "highest_longitudinal_frequency_at_gamma_cm-1": 809, "frequencies_at_zone_boundary_cm-1": {"q = (0, 0, 3/2)": [48, 48, 67, 67, 92, 106, 106, 124, 144, 202, 202, 239, 239, 259, 281, 285, 300, 300, 376, 376, 455, 486, 486, 565, 611, 611, 689, 689, 737, 809], "q = (0, 1/2, 1)": [56, 72, 74, 83, 95, 102, 110, 146, 160, 190, 202, 226, 240, 271, 272, 282, 326, 347, 372, 424, 451, 454, 488, 489, 613, 703, 716, 721, 774, 791], "q = (1/2, 0, 1/2)": [62, 62, 72, 77, 82, 97, 123, 160, 163, 180, 200, 222, 230, 273, 277, 278, 330, 347, 375, 438, 448, 451, 471, 489, 621, 688, 721, 728, 763, 808]}, "dispersion_cm-1": {"(ζ, 0, 0)": {"ζ = 0": [0, 0, 0, 96, 102, 102, 105, 116, 158, 198, 198, 218, 264, 282, 284, 292, 299, 299, 385, 409, 456, 487, 487, 524, 590, 706, 706, 738, 775, 798], "ζ = 3/4*": [40, 60, 73, 88, 93, 101, 109, 139, 158, 201, 213, 218, 226, 263, 272, 302, 305, 348, 377, 390, 452, 468, 486, 528, 613, 669, 711, 722, 734, 808], "ζ = 3/2": [56, 72, 74, 83, 95, 102, 110, 146, 160, 190, 202, 226, 240, 271, 272, 282, 326, 347, 372, 424, 451, 454, 488, 489, 613, 703, 716, 721, 774, 791]}, "(ζ, ζ, 0)": {"ζ = 0": [0, 0, 0, 96, 102, 102, 105, 116, 158, 198, 198, 218, 264, 282, 284, 292, 299, 299, 385, 409, 456, 487, 487, 524, 590, 706, 706, 738, 775, 798], "ζ = 1/3*": [59, 72, 78, 86, 89, 104, 147, 155, 160, 193, 208, 218, 236, 248, 270, 319, 323, 326, 363, 441, 453, 459, 466, 474, 629, 695, 704, 745, 779, 783], "ζ = 1/2": [56, 72, 74, 83, 95, 102, 110, 146, 160, 190, 202, 226, 240, 271, 272, 282, 326, 347, 372, 424, 451, 454, 488, 489, 613, 703, 716, 721, 774, 791]}, "(0, 0, ζ)": {"ζ = 0": [0, 0, 0, 96, 102, 102, 105, 105, 175, 198, 198, 218, 218, 264, 282, 285, 299, 299, 385, 385, 456, 487, 487, 562, 590, 590, 706, 706, 738, 809], "ζ = 3/4*": [27, 27, 73, 87, 87, 95, 107, 107, 167, 198, 198, 231, 231, 261, 281, 285, 300, 300, 380, 380, 456, 487, 487, 563, 600, 600, 699, 699, 738, 809], "ζ = 3/2": [48, 48, 67, 67, 92, 106, 106, 124, 144, 202, 202, 239, 239, 259, 281, 285, 300, 300, 376, 376, 455, 486, 486, 565, 611, 611, 689, 689, 737, 809]}}, "density_of_states": {"bin_width_cm-1": 50, "percent_of_modes": [2, 16, 8, 7, 11, 9, 6, 5, 4, 10, 1, 0, 3, 3, 8, 4, 2]}, "mean_frequency_cm-1": 340, "mean_frequency_by_element_cm-1": {"Ag": 92, "V": 338, "O": 424}, "debye_temperature_of_the_mean_frequency_K": 653, "widest_gap_cm-1": 25, "branch_groups": [{"branches": 24, "range_cm-1": [0, 565], "kinetic_energy_percent": {"O": 55, "Ag": 25, "V": 20}}, {"branches": 6, "range_cm-1": [590, 809], "kinetic_energy_percent": {"O": 81, "V": 19}}], "zero_point_energy_meV_per_atom": 63.3, "vibrational_free_energy_meV_per_atom": {"50 K": 63, "100 K": 60, "200 K": 48, "298 K": 29, "600 K": -69, "1000 K": -253}, "vibrational_entropy_J_per_K_mol_atoms": {"50 K": 2.5, "100 K": 7.2, "200 K": 15.8, "298 K": 22.9, "600 K": 37.9, "1000 K": 50.1}, "isochoric_heat_capacity_J_per_K_mol_atoms": {"50 K": 4.5, "100 K": 9.4, "200 K": 15.8, "298 K": 19.3, "600 K": 23.1, "1000 K": 24.2}, "isochoric_specific_heat_at_298_K_J_per_g_K": 0.467, "mean_on_site_force_constant_N_per_m": {"Ag": 65, "V": 482, "O": 211}, "rms_displacement_along_one_axis_at_298_K_Å": {"Ag": 0.118, "V": 0.093, "O": 0.108}, "rms_displacement_along_one_axis_at_0_K_Å": {"Ag": 0.044, "V": 0.041, "O": 0.059}, "rms_displacement_by_axis_at_298_K_Å": {"Ag": {"c": 0.101, "perpendicular to c": 0.125}, "V": {"c": 0.086, "perpendicular to c": 0.096}, "O": {"c": 0.107, "perpendicular to c": 0.109}}}, "measured": ["Measured on AgVO3 (C2/c): highest zone-centre phonon 930 cm⁻¹ (powder, ATR-FTIR)."], "ground_state": {"method": "r²SCAN", "program": "dft", "energy_above_hull_meV_per_atom": 24, "magnetic_order": "none"}, "notes_on_the_results": {"notes": ["The zone's boundary is listed only where a wave doubles the cell. The softest mode there has 40% of its kinetic energy on V, 38% on O and 22% on Ag, and moves the atoms mostly perpendicular to c.", "The remaining notes are on the crystal's structure and ground state.", "The crystal lies 24 meV per atom above another structure of this formula, one from the Materials Project in space group Cm."]}, "run_times": {"this_property": ["r²SCAN single point, 11 runs (10 atoms, 200 k-points): 13 to 36 s each on 4 vCPUs (Intel Xeon), summing to 5.0 min.", "r²SCAN single point, 37 runs (20 atoms, 100 k-points): 10 to 43 s each on 16 vCPUs, summing to 13 min.", "r²SCAN DFPT permittivity and Born charges with their ground state (10 atoms, 162 k-points, further k-points of its own for the field's response): 9 s on 16 vCPUs (Intel Xeon).", "phonopy, phonon spectrum and thermal properties from given force constants (10 atoms): 4 s on 4 vCPUs (Intel Xeon).", "phonopy, phonon density of states from given force constants (10 atoms): 3 s on 4 vCPUs (Intel Xeon).", "phonopy, phonon dispersion from given force constants (10 atoms): 1 s on 4 vCPUs (Intel Xeon).", "Together these used 3.8 vCPU-hours."]}}